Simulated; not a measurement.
{"formula": "HfMoSi", "space_group": "Pnma", "property": "surface energy and work function", "of": {"face": "(1 0 1)", "termination": "HfSi, with Hf at 0.47 Å beneath it as cut"}, "method": {"name": "r²SCAN on a slab", "program": "dft", "known_error": "In our r²SCAN tests, work functions were 0.2 eV too low on average and up to 0.7 (37 faces of 16 crystals), and five elements' mean surface energies within 21% of measurement; compounds' are untested."}, "notes": ["The surface stress is rough: in our test on one face of a metal, it went from 0.8 to 1.9 N/m with the mesh and the thickness.", "The cut breaks 16.1 Hf–Mo (2.96 to 3.41 Å), 16.1 Hf–Si (2.73 to 2.89 Å), 10.7 Hf–Hf (3.30 Å) and 5.4 Mo–Si (2.60 Å) bonds per nm², for the two new faces together.", "The slab is bare and stoichiometric. A learned potential (PET-OMat) chose its cut and starting positions, from which r²SCAN relaxed it. A reconstruction may have been missed, and no other thickness was tried.", "The values leave out spin–orbit coupling."], "structure": {"cell": {"a": 6.928, "b": 3.486, "c": 8.174}, "sites": [["Hf", "4c", 0.044, 0.25, 0.1674], ["Mo", "4c", 0.1338, 0.25, 0.5625], ["Si", "4c", 0.2565, 0.25, 0.8631]], "relaxed_in": "r²SCAN", "starting_structure": "a calculated one from the Materials Project", "slab": {"atoms": 24, "thickness_A": 10.6, "surface_cell": {"a": 3.49, "b": 10.71, "gamma": 90.0}}}, "values": {"surface_energy_J_per_m2": 2.51, "work_function_eV": 3.85, "tensile_surface_stress_averaged_over_directions_N_per_m": 1.1, "outer_atoms_move_out_from_slab_middle_A": {"Hf": -0.19, "Si": 0.03}}, "ground_state": {"method": "r²SCAN", "program": "dft", "energy_above_hull_meV_per_atom": 0, "magnetic_order": "none"}, "run_times": {"this_property": ["The learned potential PET-OMat, first guess at the structure, which DFT may not use (12 atoms): 13 s on 4 vCPUs (AMD EPYC).", "The learned potential PET-OMat, screening and relaxations of candidate slabs, 4 runs (at most 112 atoms): from 37 s (1 face) to 2.4 min (14 faces) on 16 vCPUs, summing to 4.5 min.", "r²SCAN relaxation in a fixed cell (24 atoms, 44 k-points, cell with vacuum, 6 steps): 4 s on one H100 GPU.", "r²SCAN single point, 4 runs: from 18 s (12 atoms, 1,120 k-points) to 47 s (24 atoms, 112 k-points, cell with vacuum) on 16 vCPUs (AMD EPYC), summing to 2.4 min.", "r²SCAN single point, 2 runs (12 atoms): 78 s (1,024 k-points) and 1.9 min (1,248 k-points) on 4 vCPUs (AMD EPYC).", "r²SCAN relaxation in a fixed cell, 2 runs (24 atoms, cell with vacuum): 38 s (55 k-points, 6 steps) and 44 s (66 k-points, 7 steps) on 16 vCPUs (AMD EPYC).", "Together these used 2.4 vCPU-hours and 4 s of an H100.", "These runs were for 3 cuts of its faces together."]}}